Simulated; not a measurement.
{"formula": "La2Pt15Ag2", "space_group": "R-3m", "property": "plasma frequency and Fermi velocity", "method": {"name": "r²SCAN", "program": "The DFT code and BoltzTraP2 26.3.1", "known_error": "In our tests on 28 metals, its plasma frequencies missed the measured ones by 13% in the median and were mostly too high, most of all in the magnets Fe and FeSn, at 1.7 and 2.6 times the measured."}, "notes": ["BoltzTraP2 interpolated the bands from 12546 irreducible k-points. The sums over the Fermi surface are at 300 K, without spin–orbit coupling. The plasma frequency is Drude's, unscreened. All electrons are taken to have one mean free path λ, which isn't calculated. Correlations that make electrons heavier are left out."], "values": {"plasma_frequency_eV": 3.65, "rms_fermi_velocity_1e5_m_per_s": 3.78, "resistivity_times_mean_free_path_1e-16_ohm_m2": 15.3, "lowest_plasma_frequency_eV": 3.39, "highest_plasma_frequency_eV": 4.12, "resistivity_times_mean_free_path_along_best_axis_1e-16_ohm_m2": 12.1, "resistivity_times_mean_free_path_along_worst_axis_1e-16_ohm_m2": 17.6}, "structure": {"cell": {"a": 9.337, "c": 13.329}, "sites": [["La", "6c", 0, 0, 0.3436], ["Pt", "9d", 0.5, 0, 0.5], ["Pt", "18f", 0.3138, 0, 0], ["Pt", "18h", 0.165, 0.835, 0.4921], ["Ag", "6c", 0, 0, 0.0995]], "relaxed_in": "r²SCAN", "starting_structure": "a calculated one from the Alexandria database"}, "ground_state": {"method": "r²SCAN", "program": "dft", "energy_above_hull_meV_per_atom": 24, "magnetic_order": "none"}, "notes_on_the_results": {"notes": ["The plasma frequency is 3.39 eV in the ab plane and 4.12 along c, with a root mean square of 3.65. On their own k-mesh, these sums have 0.63 states per eV and atom at the Fermi level.", "The resistivity times λ is 17.6 × 10⁻¹⁶ Ω m² in the ab plane and 12.1 along c, with a harmonic mean of 15.3."]}, "run_times": {"this_property": ["r²SCAN single point with band energies, 40 runs (19 atoms, 175 k-points): from 13 s (bands at 81 k-points) to 3.4 min (bands at 627 k-points) on 16 vCPUs, summing to 76 min.", "BoltzTraP2, band interpolation and Boltzmann transport, 5 runs (19 atoms, 10 bands): from 2 s (35 irreducible k-points) to 15 s (1,353 irreducible k-points) on 4 vCPUs (AMD EPYC), summing to 29 s.", "BoltzTraP2, band interpolation and Boltzmann transport, 2 runs (19 atoms, 10 bands): 56 s (3,984 irreducible k-points) and 12 min (12,546 irreducible k-points) on 32 vCPUs.", "Together these used 27 vCPU-hours."]}}